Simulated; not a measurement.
{"film": "amorphous In–Sc oxide (In:Sc = 5:1)", "defect": "an oxygen vacancy", "series": "Oxygen vacancies in amorphous In–Sc oxide (In:Sc = 5:1), from site to site", "method": "Plane-wave PAW DFT in our DFT code, at the one k-point (¼, ¼, ¼) and at the film's own fixed lattice. r²SCAN found the structures, with the middle of a smooth cutoff at 330 eV in the searches and then at 540 eV. HSE06, DD-PBE0 and HISS are single points at those structures, at 510 eV. DD-PBE0 has 1/ε∞ = 0.246 of exact exchange, by the film's calculated ε∞, and HISS is a double range-separated hybrid. An even number of electrons was relaxed without spin, and then tested for a lower magnetic state in r²SCAN, but in the hybrids only at saddles with a narrow gap. \"HSE06, relaxed\" is no single point, but has each structure converged again in HSE06. At each charge DFT relaxed starting structures about the site, and for a full shell that stayed there a learned potential proposed more. The lowest form at the site was taken, which needn't be the lowest in the cell. Where hops were searched, it then settled, step by step, into any lower minimum that it reaches with its electrons kept, either over less than 0.2 eV or, if that minimum is no hop away, by a way no higher than its lowest hop. Values are for the settled form unless they say otherwise. A vacancy lies at that O site of the perfect film which is left over when all O are matched to those by the least movement, so it can move while trapped electrons stay on some of the same metals. An ionised one often settles at another site, and its main level then includes that move. Annealing, which wasn't done, would let an ionised one find lower sites and the glass close up further about it, and so raise its levels. Where no other start held two electrons, some moved metals or an O by 1 to 3 Å to make room for them, and how fast such a form arises is unknown. A formation energy has the Fermi level at the conduction edge, counts O from ½O₂ and H from ½H₂ at rest, and has Kumagai and Oba's correction for a charge's images. A level (q/q′) is the Fermi level at which those charges tie. Levels are counted from the same method's conduction edge in the perfect cell, with its atoms at rest, so a negative one is in the gap and a positive one in the band. That edge is at Γ, from a 2×2×2 mesh. Electrons that spread over more than a quarter of the atoms are the band's, and give no value. Atoms' shares and charges, lengths and harmonic wavenumbers are r²SCAN's. A free energy adds the ideal gas and three modes for each atom that comes or goes, and no other change in the film's vibrations or edges. To see whether the glass itself had relaxed, each full shell's form was undone, with any missing O put back in the best of up to 25 holes. A form one hop away wasn't, and may include such a gain. It's the end of one of the lowest few hops, and others may end lower. A metal counts as bonded to O and to H within 2.65 and 2.45 Å for In and 2.7 and 2.5 Å for Sc. A bond to O is broken or made if it passes that by 0.15 Å on both sides. Coordinates are in Å from the O, the vacant site, the H or the middle of two H.", "film's_making": "The film is modelled by 6 cubic and periodic cells of 150 atoms, with no surface and no hydrogen of their own. They're fully oxidised (In at +3, Sc at +3), so no cation dopes them, and they have no carriers. A learned potential cooled each from a melt, at 30 K/ps from 1,900 to 700 K, at no pressure. Its cations began mixed at random, and cells so small can't show whether they would separate. 2 more of this film's cells were dropped for beginning to crystallise. r²SCAN relaxed the cells to zero pressure, though a cube keeps a shear stress, mostly of 1 to 2 GPa, and aged them: it put a vacancy (neutral, and +2) or a proton at each O, or a hydride beside each metal atom, relaxed, undid that and relaxed again, and kept forms that were over 0.04 eV lower with no O–O or metal–metal bond. A wider search can still find lower ones. A sputtered or ALD film isn't made so, and its structure may differ.", "known_errors": "A random sample of defects was repeated, across some tens of amorphous oxides of In or Sn with various other cations. At the same structures, 34 r²SCAN levels differed in VASP by 0.03 eV, and 70 formation energies by 0.05 (root mean squares; 2 and 4% of the gap). From each method's conduction edge, 136 levels lay on average 0.53 eV higher in r²SCAN than in the RPA with G₀W₀'s edge, and 0.38 higher in HSE06 (20 and 14% of G₀W₀'s gap). DD-PBE0's and HISS's differed from the RPA's by 2 and 4% of it (root mean squares), though their gaps are 19 and 23% wider. None of those was a one-electron level, or that of a hydroxyl's own search. The following tests are of the same methods in amorphous In–Ga–Zn oxides, and not in this film. At 34 sites r²SCAN's search was repeated with twice the effort and another seed. Of their 60 forms, 49 kept their energy within 0.05 eV. Seven came out lower, by up to 0.4 eV (about 30% of r²SCAN's gap), and four higher, by up to 0.75. Forms in five compositions were relaxed again in cells eight times as large, in r²SCAN at the lower cutoff and with no new search. Some bare vacancies then gave their electrons to the band, and fell by 0.4 to 1.5 eV (30% of r²SCAN's gap or more), so the small cell can hold forms that a film wouldn't. They were all three neutral ones whose filled level lay within 0.3 eV of the conduction edge, three of 13 from there to 0.7, and seven of nine at +1 within 0.6, but none of 13 deeper forms. With electrons kept at the defect, 39 levels moved by 0.05 eV (root mean square; 4% of that gap), and 81 formation energies by 0.06, but 20 others, in which more than five atoms move over 0.5 Å, by 0.18 (15%). Where the ionised vacancy barely stays at its site, how far it settles depends on the search. ", "lab_check": "Nothing that this method gives for defects in this film has been checked against measurements. Against six measured amorphous oxides with Sn or Mg, HSE06's gaps were on average 31% too narrow, and HISS's and DD-PBE0's 12 and 15% off (root mean squares). What follows is of the same method in oxides of In, Ga and Zn alone. We found no measured thermodynamic level or formation energy of this defect in an amorphous film, so those and their trends with composition are unchecked. In crystalline ZnO, each method makes the vacancy deep, with no stable +1 charge, as is observed. Its filled level's depth there was 32% (1.0 eV) less than its absorption peak's energy in HSE06, which misses our bar of 0.8 eV, and 9 to 11% less in DD-PBE0 and HISS. With no bar set, 53 neutral vacancies' filled levels in amorphous InGaZnO₄ were compared with the mean optical depths of states in two sorts of transistor, which were put down to vacancies only by comparison with DFT. On average HSE06's were 17 and 31% too shallow, DD-PBE0's 36 and 13% too deep, and HISS's within 15%. HSE06's gap of amorphous InGaZnO₄ is 21% under measured ones, and DD-PBE0's and HISS's are 8 to 9% over.", "cell": {"atoms": "In50 Sc10 O90", "side_Å": 12.53, "film's_density_g/cm³": 6.45}, "site": "cell 6, site 109 (In3Sc), an O that was chosen at random, apart from its cell's others", "that_O_in_the_perfect_film": {"its_metals_(and_how_many_O_each_has)": "In at 2.03 Å (5 O), In at 2.05 Å (5 O), In at 2.15 Å (6 O), Sc at 2.39 Å (6 O)", "Bader_charge_e": -1.32, "electron's_potential_energy_over_the_mean_at_O_eV": -0.41, "atoms_within_3.5_Å_xyz": "O 0.00 0.00 0.00; In 0.81 1.46 -1.15; In 1.19 -1.50 0.74; In -1.85 -0.10 1.07; Sc -0.66 -1.48 -1.76; O -2.37 -0.80 -0.88; O -0.10 -2.72 -0.31; O 0.28 0.17 -2.82; O -0.60 0.83 2.71; O 1.46 2.52 0.60; O 2.28 -0.24 2.03; O 2.65 -1.65 -0.73; Sc 1.36 1.58 2.50; O -2.33 2.13 0.89"}, "cell's_gap_eV": {"r²SCAN": 1.61, "HSE06": 2.54, "DD-PBE0": 3.21, "HISS": 3.45, "HSE06, relaxed": 2.6}, "calculated_static_permittivity_in_the_correction": 18.0, "charges": [{"charge": "+2", "starting_structures": "26, of which 6 went to another place or bonding", "has_settled_at_another_O_site": {"its_metals_(and_how_many_O_each_has)": "Sc at 2.03 Å (6 O), In at 2.14 Å (6 O), In at 2.20 Å (6 O)", "Bader_charge_e": -1.31, "electron's_potential_energy_over_the_mean_at_O_eV": 0.74}, "from_the_chosen_site_Å": 2.65, "film's_change": {"furthest_move": "O by 2.21 Å", "move_over_0.5_Å": "1 O", "bonds_broken": "2 In–O", "bonds_made": "3 In–O"}, "atoms_within_3.5_Å_xyz": "O 2.00 0.64 0.66; In 0.57 0.76 2.21; Sc 2.04 -0.84 -1.10; O 0.55 -1.19 -2.24; In -1.43 1.00 -1.95; O -2.08 -0.86 -1.41; O -2.49 1.30 0.35; O 2.24 -2.02 0.47; O -0.41 2.73 -1.34; O 0.49 -1.30 2.75; In -0.61 -2.76 1.63; O 0.05 2.87 1.80; In -3.36 -0.70 0.27; Sc -1.01 -2.52 -2.15", "formation_energy_eV": {"r²SCAN": 2.27, "HSE06": 2.26, "DD-PBE0": 2.87, "HISS": 3.19, "HSE06, relaxed": 2.31}, "of_which_the_images'_correction_in_r²SCAN_eV": 0.27, "a_lower_form_one_hop_away": {"hop": "the vacancy moves", "barrier_in_r²SCAN_eV": 0.51, "formation_energy_eV": {"r²SCAN": 1.98, "HSE06": 1.99, "DD-PBE0": 2.6, "HISS": 2.9, "HSE06, relaxed": 2.03}}, "formation_energy_at_the_chosen_site,_before_it_settles_eV": {"r²SCAN": 2.27, "HSE06": 2.37, "DD-PBE0": 2.97, "HISS": 3.38, "HSE06, relaxed": 2.41}}, {"charge": "+1", "starting_structures": "2, of which 1 gave electrons to the conduction band", "trapped_electrons": {"of_the_highest_filled_level": "In with 4 O has 18% (and gains 0.37 e), In with 4 O has 15% (and gains 0.36 e)", "closest_of_those_metals": "In–In at 3.12 Å, against 3.53 in the perfect film"}, "film's_change": {"furthest_move": "O by 0.77 Å", "move_over_0.5_Å": "1 O", "bonds_broken": "1 In–O", "bonds_made": "1 In–O"}, "trapped_electrons'_Kohn–Sham_level_eV": {"r²SCAN": -0.99, "HSE06": -1.54, "DD-PBE0": -2.19, "HISS": -2.17, "HSE06, relaxed": -1.48}, "formation_energy_eV": {"r²SCAN": 3.47, "HSE06": 3.46, "DD-PBE0": 3.77, "HISS": 4.3, "HSE06, relaxed": 3.48}, "of_which_the_images'_correction_in_r²SCAN_eV": 0.07}, {"charge": "0", "starting_structures": "34, of which 9 gave electrons to the conduction band", "trapped_electrons": {"of_the_highest_filled_level": "In with 4 O has 17% (and gains 0.59 e), In with 4 O has 14% (and gains 0.53 e)", "closest_of_those_metals": "In–In at 2.87 Å, against 3.53 in the perfect film"}, "film's_change": {"furthest_move": "O by 0.55 Å", "move_over_0.5_Å": "1 O", "bonds_broken": "1 In–O", "bonds_made": "1 In–O"}, "atoms_within_3.5_Å_xyz": "In 0.74 1.20 -0.95; In 1.14 -1.20 0.57; In -1.84 -0.12 1.13; O -1.99 -0.43 -0.94; Sc -0.60 -1.55 -1.93; O -0.15 -2.59 -0.30; O -0.56 0.77 2.65; O 0.33 0.10 -2.88; O 1.45 2.52 0.66; O 2.33 -0.19 2.02; O 2.65 -1.67 -0.78; O -2.32 2.12 0.93; Sc 1.40 1.62 2.54; O -0.17 2.83 -1.89", "trapped_electrons'_Kohn–Sham_level_eV": {"r²SCAN": -0.84, "HSE06": -1.38, "DD-PBE0": -2.02, "HISS": -1.94, "HSE06, relaxed": -1.4}, "formation_energy_eV": {"r²SCAN": 2.87, "HSE06": 2.64, "DD-PBE0": 2.65, "HISS": 3.12, "HSE06, relaxed": 2.64}}], "level_(+2/0)_from_the_conduction_edge_eV": {"r²SCAN": 0.3, "HSE06": 0.19, "DD-PBE0": -0.11, "HISS": -0.04, "HSE06, relaxed": 0.16}, "that_level_with_the_lower_forms_one_hop_away_eV": {"r²SCAN": 0.44, "HSE06": 0.33, "DD-PBE0": 0.03, "HISS": 0.11, "HSE06, relaxed": 0.31}, "stable_charge_at_the_conduction_edge,_before_any_hop": {"r²SCAN": "+2", "HSE06": "+2", "DD-PBE0": "0", "HISS": "0", "HSE06, relaxed": "+2"}, "those_methods_agree_on_it": false, "levels_with_every_charge_at_the_chosen_site_eV": {"(+2/0)": {"r²SCAN": 0.3, "HSE06": 0.14, "DD-PBE0": -0.16, "HISS": -0.13, "HSE06, relaxed": 0.11}, "(+2/+1)": {"r²SCAN": 1.21, "HSE06": 1.08, "DD-PBE0": 0.79, "HISS": 0.92, "HSE06, relaxed": 1.07}, "(+1/0)": {"r²SCAN": -0.6, "HSE06": -0.81, "DD-PBE0": -1.12, "HISS": -1.18, "HSE06, relaxed": -0.84}}, "correlation_energy_U_there,_the_second_electron's_level_less_the_first's_eV": {"r²SCAN": -1.81, "HSE06": -1.9, "DD-PBE0": -1.91, "HISS": -2.1, "HSE06, relaxed": -1.91}, "notes": ["At charge +1, the program warns of unconfirmed_state in r²SCAN, HSE06, DD-PBE0, HISS and relaxed HSE06.", "In DD-PBE0 and HISS, the other charge is the stable one after that hop."], "note_on_the_runs": "A run of rough relaxations has up to four, with the time of all and the steps of the longest.", "run_times": ["rough r²SCAN relaxations of a search, in our DFT code, 35 runs (149 to 150 atoms): 53 to 1,377 s each on 4 vCPUs (AMD EPYC, Intel Xeon).", "relaxations with a learned potential, and not DFT, 2 runs (149 atoms): 5 to 6 s each on one shared H100.", "r²SCAN relaxation and single point, in our DFT code, 5 runs (149 to 150 atoms): 311 to 692 s each on 8 vCPUs (Intel Xeon).", "single points in HSE06, DD-PBE0, HISS, with the search for lower states, in our DFT code, 3 runs (149 to 150 atoms): 944 to 1,856 s each on 16 vCPUs (Intel Xeon).", "HSE06 relaxation and single point, in our DFT code, 4 runs (149 to 150 atoms): 345 to 2,078 s each on 16 vCPUs (AMD EPYC, Intel Xeon).", "single points in HSE06, DD-PBE0, HISS, with the search for lower states, in our DFT code, 2 runs (149 atoms): 52 to 162 s each on one H100.", "HSE06 relaxation and single point, in our DFT code (149 atoms): 22 s on one H100.", "the molecule O₂ in each method, in our DFT code (2 atoms): 246 s on 8 vCPUs (AMD EPYC).", "r²SCAN force constants by finite differences, in our DFT code (150 atoms): 266 s on 8 vCPUs (Intel Xeon).", "single points in r²SCAN, HSE06, DD-PBE0, HISS, with the search for lower states, in our DFT code (150 atoms): 3,633 s on 32 vCPUs (Intel Xeon).", "single points in HSE06, with the search for lower states, in our DFT code (150 atoms): 34 s on one H100."]}